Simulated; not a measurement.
{"formula": "Hf3Ge2", "space_group": "P4/mbm", "property": "surface energy and work function", "of": {"face": "(0 0 1)", "terminations": ["2 Hf, with HfGe2 at 1.85 Å beneath it as cut", "HfGe2, with 2 Hf at 1.85 Å beneath it as cut"]}, "method": {"name": "r²SCAN on a slab", "program": "dft", "known_error": "In our r²SCAN tests, work functions were 0.2 eV too low on average and up to 0.7 (37 faces of 16 crystals), and five elements' mean surface energies within 21% of measurement; compounds' are untested."}, "notes": ["The surface stress is rough: in our test on one face of a metal, it went from 0.8 to 1.9 N/m with the mesh and the thickness.", "The cut breaks 27.7 Hf–Hf (3.23 to 3.70 Å) and 23.7 Hf–Ge (2.73 to 2.84 Å) bonds per nm², for the two new faces together.", "The slab's two sides differ, so its energy and stress are their means, and any pair of numbers is in the order of the terminations.", "The slab is bare and stoichiometric. A learned potential (PET-OMat) chose its cut and starting positions, from which r²SCAN relaxed it, with its middle held. A reconstruction may have been missed, and no other thickness was tried.", "The values leave out spin–orbit coupling."], "values": {"mean_surface_energy_J_per_m2": 2.41, "work_function_eV": [3.83, 4.41], "mean_tensile_surface_stress_averaged_over_directions_N_per_m": 2.6, "outer_atoms_move_out_from_slab_middle_A": [{"Hf": -0.07}, {"Hf": -0.09, "Ge": 0.06}]}, "structure": {"cell": {"a": 7.115, "c": 3.703}, "sites": [["Hf", "2a", 0, 0, 0], ["Hf", "4h", 0.1698, 0.6698, 0.5], ["Ge", "4g", 0.3693, 0.8693, 0]], "relaxed_in": "r²SCAN", "starting_structure": "a calculated one from the Materials Project", "slab": {"atoms": 30, "thickness_A": 11.1, "surface_cell": {"a": 7.11, "b": 7.11, "gamma": 90.0}}}, "ground_state": {"method": "r²SCAN", "program": "dft", "energy_above_hull_meV_per_atom": 0, "magnetic_order": "none"}, "run_times": {"this_property": ["The learned potential PET-OMat, first guess at the structure, which DFT may not use (10 atoms): 11 s on 4 vCPUs (Intel Xeon).", "The learned potential PET-OMat, screening and relaxations of candidate slabs, 4 runs (at most 112 atoms): from 28 s (1 face) to 3.4 min (11 faces) on 16 vCPUs (AMD EPYC), summing to 5.2 min.", "r²SCAN relaxation in a fixed cell, 5 runs (cell with vacuum): from 4.5 min (30 atoms, 40 k-points, 4 steps) to 9.7 min (40 atoms, 30 k-points, 5 steps) on 16 vCPUs (AMD EPYC), summing to 36 min.", "r²SCAN single point, 9 runs: from 17 s (10 atoms, 1,152 k-points) to 4.5 min (40 atoms, 60 k-points, cell with vacuum) on 16 vCPUs (AMD EPYC), summing to 16 min.", "Together these used 15 vCPU-hours.", "These runs were for 5 cuts of its faces together."]}}